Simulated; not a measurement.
{"formula": "Ge2SeS", "space_group": "Pmc2_1", "property": "band gap under pressure", "method": {"name": "r²SCAN+rVV10, from cells of slightly less and more volume with the shape and atoms relaxed, at 0 K", "program": "dft", "known_error": "In our tests of r²SCAN on nine mostly stiff crystals without moments, the gap's dE/d ln V was on average 1.0 eV from the measured one and its dE/dP 7 meV per GPa, though a soft crystal's error per GPa can be many times that."}, "notes": ["Its molecules, chains or layers are only weakly bound to one another, so the modulus, and any slope per GPa, is rough.", "The remaining notes are on the crystal's structure and ground state.", "The gap in r²SCAN+rVV10 is typically 20 to 30% too narrow, by our tests."], "structure": {"cell": {"a": 3.703, "b": 4.499, "c": 10.748}, "sites": [["Ge", "2a", 0, 0.1086, 0], ["Ge", "2b", 0.5, 0.3558, 0.2485], ["Se", "2a", 0, 0.2617, 0.7685], ["S", "2b", 0.5, 0.2392, 0.4682]], "relaxed_in": "r²SCAN+rVV10", "starting_structure": "a calculated one from the Materials Project"}, "values": {"gap_slope_with_pressure_meV_per_GPa": null, "gap_slope_with_log_volume_eV": null, "least_direct_gap_slope_with_log_volume_eV": 1.06, "hydrostatic_bulk_modulus_GPa": 26.1}, "ground_state": {"method": "r²SCAN+rVV10", "program": "dft", "energy_above_hull_meV_per_atom": 31, "band_gap_eV": 1.24, "magnetic_order": "none"}, "notes_on_the_results": {"notes": ["With 2% less and more volume (steps of 0.02 in ln V), and the shape and atoms relaxed, the pressure changes by +0.56 and −0.48 GPa, which is a bulk modulus of 26.1 GPa. Each 1% of volume changes a by 0.00%, b by 0.55% and c by 0.45%.", "The r²SCAN+rVV10 gap changes by −65 meV when squeezed and by +24 meV when stretched. Those make no single slope, as the top of the valence bands moves to another k-point when squeezed. The squeezed side alone gives a dE/d ln V of 3.23 eV and the stretched side 1.21, and neither counts as a result.", "The least direct gap changes by −18 meV when squeezed and by +24 meV when stretched, so its dE/d ln V is 1.06 eV and its dE/dP is −40.6 meV per GPa."]}, "run_times": {"this_property": ["r²SCAN+rVV10 relaxation in a fixed cell, 6 runs (8 atoms, 210 k-points): from 9 s (1 step) to 24 s (6 steps) on 16 vCPUs (AMD EPYC), summing to 1.7 min.", "r²SCAN+rVV10 single point with band energies, 3 runs (8 atoms, 60 k-points): from 13 s to 15 s (both of those: bands at 48 k-points) on 4 vCPUs (AMD EPYC), summing to 42 s.", "Together these used 31 vCPU-minutes."]}}